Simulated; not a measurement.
{"formula": "Ca4Fe9O17", "space_group": "P1", "property": "relaxed structure and formation energy", "method": {"name": "r²SCAN+U (U = 2.5 eV on Fe)", "program": "dft", "known_error": "On oxides and halides with a U in our tests, it missed measured formation enthalpies by 0.03 eV per atom and volumes by 1% on average. Its competing phases and elements may have used any of our builds. Put on one zero, their energies agreed within 0.13 meV per atom in nine of ten, but about one magnetic run in fifty ended in another state."}, "notes": ["A learned potential took the relaxation's first steps, and DFT finished it. No distortion of lower symmetry was looked for, except any that an order of spins or orbitals brings, so the crystal may be unstable against one.", "The hull is built from a list of measured and predicted phases of these elements, in the same method. Most of those were relaxed by a learned potential and then loosely by DFT, which in a few left the potential's cell as it was.", "The energies of the metals with a U, and of O₂, F₂ and Cl₂, each have a shift that is fitted to measured formation enthalpies.", "A label such as Ca1 counts that element's sites, in the structure's order.", "The formation energy is relative to fcc Ca, Fe's fitted energy and O₂'s fitted energy.", "Its gap is called direct or indirect in the zone of the magnetic cell, which is twice as large as the crystal's primitive cell and folds its bands.", "In our tests on oxides, the gap in r²SCAN with a U missed measured ones by 0.5 eV on average, and was about as often too wide as too narrow.", "r²SCAN+U can choose the wrong magnetic order, or give one to a crystal that really has none.", "With a U, an order of the d orbitals can distort a crystal far more than it really does."], "caution": "Some of these results are doubtful; see the notes after them.", "values": {"formation_energy_eV_per_atom": -2.131, "energy_above_hull_meV_per_atom": 13, "band_gap_eV": 0.34, "gap_is_direct": false, "least_direct_gap_eV": 0.55, "density_g_per_cm3": 4.36, "volume_Å3_per_atom": 11.86, "magnetic_order": "antiferromagnetic", "kind_of_order_is_decided_in_this_method": false, "net_moment_μB_per_formula_unit": 0.0, "dimensions_of_bonding": 3, "is_polar": true, "nearest_neighbours_Å": {"Fe–O": 1.85, "Ca–O": 2.24}, "neighbours": {"Ca1, Ca2, Ca3 and Ca4": "7 O at 2.24 to 2.81 Å", "Fe1 and Fe7": "5 O at 1.94 to 2.04 Å [FeO₅ trigonal bipyramid]", "Fe2, Fe3, Fe8 and Fe9": "6 O at 1.99 to 2.11 Å [FeO₆ octahedron, angles 84 to 99°]", "Fe4": "5 O at 1.98 to 2.19 Å [FeO₅ trigonal bipyramid]", "Fe5 and Fe6": "4 O at 1.85 to 1.96 Å [FeO₄ tetrahedron]", "O1": "3 Fe (2 at 1.95 and 1 at 2.19 Å, the nearest two 128° apart) and 2 Ca at 2.76 and 2.81 Å", "O2, O6, O7, O12, O13 and O17": "2 Fe at 1.85 to 2.04 Å (114 to 116° apart) and 2 Ca at 2.24 to 2.31 Å", "O3, O4, O9, O10, O15 and O16": "3 Fe at 1.99 to 2.11 Å and 2 Ca at 2.50 to 2.58 Å", "O5 and O14": "3 Fe at 1.94 to 2.18 Å and 1 Ca at 2.41 to 2.44 Å", "O8 and O11": "4 Fe at 1.95 to 2.08 Å"}, "shortest_distances_of_other_pairs_Å": {"Fe–Fe": 2.99, "Ca–Fe": 3.03, "Ca–Ca": 3.48}, "lowest_mixture_of_other_formulas": [{"formula": "CaFe2O4", "space_group": "Pnma", "share_of_atoms": 0.7, "formation_energy_eV_per_atom": -2.192, "structure_is_from": "the Materials Project"}, {"formula": "CaFe3O5", "space_group": "Cmcm", "share_of_atoms": 0.3, "formation_energy_eV_per_atom": -2.031, "structure_is_from": "the Materials Project"}], "energy_above_that_mixture_meV_per_atom": 13}, "structure": {"cell": {"a": 6.036, "b": 6.038, "c": 11.392, "alpha": 82.4, "beta": 89.9, "gamma": 60.07}, "sites": [["Ca", "1a", 0, 0, 0], ["Ca", "1a", 0.0794, 0.8406, 0.4937], ["Ca", "1a", 0.3329, 0.331, 0.0071], ["Ca", "1a", 0.7455, 0.5092, 0.4846], ["Fe", "1a", 0.0385, 0.2578, 0.2459], ["Fe", "1a", 0.2862, 0.9203, 0.7462], ["Fe", "1a", 0.2927, 0.4219, 0.7382], ["Fe", "1a", 0.3723, 0.5841, 0.2467], ["Fe", "1a", 0.4103, 0.179, 0.4743], ["Fe", "1a", 0.6654, 0.6634, 0.0179], ["Fe", "1a", 0.7038, 0.9209, 0.2451], ["Fe", "1a", 0.791, 0.92, 0.7468], ["Fe", "1a", 0.7944, 0.4182, 0.7546], ["O", "1a", 0.0118, 0.9491, 0.2449], ["O", "1a", 0.1153, 0.186, 0.4231], ["O", "1a", 0.1334, 0.7206, 0.8405], ["O", "1a", 0.1475, 0.2138, 0.8414], ["O", "1a", 0.3681, 0.2342, 0.2232], ["O", "1a", 0.3803, 0.6508, 0.0716], ["O", "1a", 0.3917, 0.4931, 0.4217], ["O", "1a", 0.4425, 0.1172, 0.6479], ["O", "1a", 0.4417, 0.6257, 0.6518], ["O", "1a", 0.6364, 0.2287, 0.841], ["O", "1a", 0.6376, 0.7239, 0.8447], ["O", "1a", 0.6866, 0.9316, 0.069], ["O", "1a", 0.7005, 0.9065, 0.4246], ["O", "1a", 0.7276, 0.5809, 0.2706], ["O", "1a", 0.9342, 0.1198, 0.6529], ["O", "1a", 0.9456, 0.6111, 0.6527], ["O", "1a", 0.9621, 0.3521, 0.0687]], "relaxed_in": "r²SCAN+U (U = 2.5 eV on Fe)", "before_relaxation": {"source": "a calculated one from the Materials Project", "space_group": "C2", "cell": {"a": 10.559, "b": 6.09, "c": 11.573, "beta": 98.65}, "sites": [["Ca", "4c", 0.0402, 0, 0.7493], ["Ca", "4c", 0.2062, 0.501, 0.7404], ["Fe", "2a", 0, 0.2495, 0], ["Fe", "2a", 0, 0.7528, 0], ["Fe", "2b", 0, 0.6595, 0.5], ["Fe", "4c", 0.1299, 0.5006, 0.2754], ["Fe", "4c", 0.1642, 0.1691, 0.5003], ["Fe", "4c", 0.2485, 0.0043, 0.9921], ["O", "2b", 0, 0.9904, 0.5], ["O", "4c", 0.0086, 0.6534, 0.6772], ["O", "4c", 0.0984, 0.5029, 0.0988], ["O", "4c", 0.0993, 0.9968, 0.0933], ["O", "4c", 0.1331, 0.2047, 0.3224], ["O", "4c", 0.1476, 0.2575, 0.9057], ["O", "4c", 0.1535, 0.752, 0.9053], ["O", "4c", 0.1693, 0.5064, 0.5204], ["O", "4c", 0.2121, 0.1425, 0.6781]]}}, "notes_on_the_results": {"notes": ["The crystal's relaxation began in space group C2 with 30 atoms in the primitive cell, and didn't keep that symmetry.", "Through their 7 O, Ca1 and Ca2 each share edges with 3 Ca and 6 Fe, and corners with 1 Ca and 6 Fe. Through their 7 O, Ca3 and Ca4 each share a face with 1 Fe, edges with 3 Ca and 3 Fe, and corners with 9 Fe. Through its 4 to 6 O, each Fe shares a face with 0 to 1 Ca, edges with 0 to 4 Ca and 0 to 6 Fe, and corners with 0 to 6 Ca and 1 to 8 Fe (Fe–O–Fe 114 to 128°).", "Another structure of this formula, one from the Materials Project in space group P2, lies 1 meV per atom above the crystal, which counts as a tie, and has nearly the same volume.", "The magnetic order is undecided, since the lowest states are too close to rank with confidence.", "Occupations of the d shells' natural orbitals, out of 1 for each spin, with U = 2.5 eV on Fe: Fe2, majority 1.00 × 3, 0.99 × 2 and minority 0.28, 0.27, 0.09 × 2, 0.07; Fe8, majority 1.00 × 3, 0.99 × 2 and minority 0.28, 0.27, 0.09, 0.08 × 2; Fe7, majority 1.00 × 2, 0.99 × 3 and minority 0.27, 0.22, 0.18, 0.10, 0.09; Fe6, majority 1.00, 0.99 × 4 and minority 0.23, 0.22, 0.19, 0.14, 0.13. Other sites are left out.", "The electrons with a U may settle in several states, and this is the lowest that a search found in this cell. The orbitals with a U have less symmetry than the starting structure, and the atoms were free to follow."]}, "run_times": {"relaxation_and_ground_state": ["The learned potential PET-OMat, first guess at the structure, which DFT may not use (30 atoms): 15 s on 4 vCPUs (AMD EPYC).", "r²SCAN+U single point, 2 runs (30 atoms, spin-polarised): 9 s (30 k-points) and 30 s (256 k-points) on one H100 GPU.", "r²SCAN+U single point (30 atoms, 30 k-points, spin-polarised): 3.1 min on 4 vCPUs (Intel Xeon 6975P-C).", "r²SCAN+U single point, 33 runs (spin-polarised, light settings): from 61 s (30 atoms, 100 k-points) to 11 min (60 atoms, 50 k-points) on 16 vCPUs, summing to 1.7 h.", "r²SCAN+U single point, 6 runs (spin-polarised): from 6.6 min (30 atoms, 108 k-points) to 44 min (60 atoms, 48 k-points, light settings) on 32 vCPUs, summing to 2.0 h.", "r²SCAN+U search for the lowest filling of the orbitals, 2 runs (30 atoms, spin-polarised, light settings): 16 min (9 k-points) and 41 min (12 k-points) on 4 vCPUs (AMD EPYC).", "r²SCAN+U search for the lowest filling of the orbitals (60 atoms, 6 k-points, spin-polarised, light settings): 7.2 min on 16 vCPUs (AMD EPYC).", "r²SCAN+U relaxation, 7 runs (spin-polarised): from 2.3 min (30 atoms, 108 k-points, 7 steps) to 37 min (60 atoms, 54 k-points, 18 steps) on 16 vCPUs, summing to 2.1 h.", "r²SCAN+U relaxation (30 atoms, 256 k-points, spin-polarised, 5 steps): 11 s on one H100 GPU.", "r²SCAN+U single point, 51 runs: from 23 s (30 atoms, 100 k-points, light settings) to 8.6 min (60 atoms, 48 k-points, spin-polarised, light settings) on 16 vCPUs, summing to 96 min.", "r²SCAN+U single point (30 atoms, 100 k-points, spin-polarised, light settings): 95 s on 32 vCPUs (AMD EPYC).", "r²SCAN+U single point, with its SCF unconverged, 4 runs (spin-polarised): from 7.4 min (30 atoms, 100 k-points, light settings) to 35 min (60 atoms, 48 k-points, light settings) on 16 vCPUs (AMD EPYC), summing to 68 min.", "r²SCAN+U relaxation (60 atoms, 72 k-points, spin-polarised, 12 steps): 2.7 h on 16 vCPUs (AMD EPYC).", "r²SCAN+U relaxation (60 atoms, 128 k-points, spin-polarised, 10 steps): 2.5 h on 32 vCPUs (AMD EPYC).", "r²SCAN+U single point with band energies, 2 runs (60 atoms, 54 k-points, spin-polarised): 4.4 min (bands at 60 k-points) and 7.5 min (bands at 117 k-points) on 16 vCPUs (AMD EPYC).", "Together these used 300 vCPU-hours and 50 s of an H100."]}}